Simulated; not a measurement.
{"material": "amorphous Al₂O₃", "defect": "Hf in place of Al", "method": "These results are calculated by density functional theory, in the hybrid HSE06 unless a key names another functional. The film is modelled by 6 periodic cells, with no surface, which were chosen from 8 for a low energy and a wide gap. First the learned potential PET-MAD-S 1.6 quenched them from the melt at about 60 K/ps, with springs to keep hot anions from pairing. r²SCAN then aged each by keeping whichever of over 100 local disturbances lowered it, and r²SCAN+rVV10 relaxed it to zero stress. Plain r²SCAN then relaxed its atoms once more. Each site is a random Al atom of a cell. The film only relaxes about the defect, and isn't melted or annealed with it, so an impurity that was there during growth may be bonded otherwise. Our plane-wave PAW DFT code relaxed each charge at fixed volume and spin, first in r²SCAN (500 eV) from distorted starts and from the neighbouring charges' structures, and then in HSE06 (450 eV) from the best of those, at the k-point (¼, ¼, ¼), with Γ too for the band edges. Spin–orbit coupling and zero-point motion are left out. Charged cells have Kumagai and Oba's correction, and vertical levels that of Gake et al., both in our own code, with the film's dielectric constants from perturbation theory in r²SCAN, at Γ in one to three of its cells.", "known_error": "In our tests, mostly on vacancies, H and main-group guests in oxides and nitrides, a site's thermodynamic level in HSE06 moved by 0.05 eV in VASP at the same structures (root mean square), by 0.2 in a cell four times as large, and by 0.2 with 60% more starts, which moved a mean of six sites by 0.1. Most hardly moved, and a few by 1 eV or more. Those starts moved HSE06's vertical levels by 0.4 eV, and formation energies in both HSE06 and r²SCAN by 0.2, apart from two sites in Si₃N₄. Where we compared them, HSE06's gaps of such cells lay from about 1.5 eV under measured ones (SiO₂ and AlN) to about 1 over (Nb₂O₅), so whether a level near an edge is in a real film's gap isn't settled.", "check_against_measurements": "In HSE06, eleven vertical levels in amorphous oxides were 0.9 eV from measured absorption, photoemission and detrapping energies (root mean square), which misses our bar of 0.6, though an absorption also has the attraction that these leave out. The error in a change was 1.2 eV, against 2.1 for predicting none. HSE06's thermodynamic levels in two silicate glasses failed against redox potentials in melts: under 80% of pairs were in order, and changes were worse than predicting none. A melt compensates each charge and these cells don't, and the errors follow the defect's charge, by about 1 eV for each unit.", "definitions": "A level is the Fermi level at which two relaxed charges are equal in energy, whatever barrier lies between them. A vertical level keeps the atoms of its first charge, and has no attraction between electron and hole. Each method's edges are its own highest filled and lowest empty levels of the same cell with nothing added. They can be tail states, and they and the film's own traps can lie on the miscoordinated atoms that a fast quench leaves. U is the level at which a charge gains an electron less that at which it loses one. It is given only at sites where every carrier is on or beside the defect, and the spin on the Hf changes in both steps with no bond between anions made or broken, so its mean needn't be the difference of the mean levels. A carrier counts as spread if under about half of it lies in a sphere of 15 atoms' volume. So small a cell can't hold a shallow, hydrogen-like state. A state with no unpaired electron is spin-restricted. Each method has its own state of each charge, which is the lowest that it found, except that one with a spread carrier has to be 0.7 eV lower to count, and one with a carrier trapped elsewhere 0.5 eV. Charges that weren't tried can be lower, as the film itself can trap further carriers. A bond is any contact within 0.45 Å of the covalent radii's sum that no third atom bridges at over 80°. Formation energies have the Fermi level at the method's own valence edge, and exchange atoms with hcp Hf and fcc Al. They leave out what the glass itself gained, where undoing the defect shows a gain. If the Hf held all the change, its formal valence would be the charge plus 3. An atom's spin or share is that in its Voronoi cell.", "charges_tried": ["+1", "0", "−1"], "site": "3 of 6", "place_angstrom": [3.46, 5.35, 4.43], "bonds_of_the_Al_that_was_there_in_r2scan": "O at 1.73, O at 1.76, O at 1.79, O at 1.82 Å", "the_host_cells_atoms_by_number_of_bonds_in_r2scan": {"Al": {"4": 24, "5": 19, "6": 1}, "O": {"2": 4, "3": 59, "4": 3}}, "structure_before_relaxing_made_from_the_r2scan_host": {"lattice_angstrom": [[10.36, -0.039, 0.271], [-0.034, 10.699, -0.003], [0.277, 0.0, 10.578]], "positions_angstrom": {"Al1": [6.64, 3.49, 2.89], "Al2": [4.87, 0.6, 7.61], "Al3": [2.27, 4.06, 1.76], "Al4": [3.29, 3.56, 9.6], "Al5": [0.26, 8.84, 6.88], "Al6": [3.86, 2.22, 3.16], "Al7": [3.17, 7.87, 3.93], "Al8": [5.97, -0.2, 2.23], "Al9": [10.06, 8.43, 10.14], "Al10": [8.07, 2.17, 9.55], "Al11": [4.71, -0.04, 4.65], "Al12": [8.14, 10.13, 8.16], "Al13": [0.46, 6.26, 5.13], "Al14": [5.37, 5.02, 0.51], "Al15": [1.55, 4.8, 7.58], "Al16": [7.13, 4.72, 5.48], "Al17": [10.1, 0.79, 10.67], "Al18": [1.89, 7.46, 0.78], "Al19": [8.29, 7.27, 4.02], "Al20": [7.85, 9.95, 4.78], "Al21": [5.95, 6.98, 3.01], "Al22": [2.87, 0.37, 9.79], "Al23": [0.23, 5.87, 2.11], "Al24": [1.54, 1.74, 7.71], "Al25": [4.91, 2.13, 0.48], "Al26": [2.73, 7.64, 8.69], "Al27": [7.89, 6.03, 0.9], "Al28": [6.01, 8.45, 6.64], "Al29": [8.56, 1.35, 2.71], "Al30": [9.77, 3.57, 4.16], "Al31": [2.48, 9.98, 6.29], "Al32": [5.62, 10.11, 9.77], "Al33": [0.95, 1.42, 2.79], "Al34": [4.57, 7.96, 0.97], "Al35": [2.71, 10.08, 2.18], "Al36": [9.54, 3.67, 7.27], "Al37": [4.51, 5.61, 7.4], "Al38": [10.14, 9.27, 2.44], "Al39": [4.81, 3.06, 5.75], "Al40": [7.15, 7.49, 9.43], "Al41": [9.93, 0.85, 5.75], "Al42": [10.46, 4.06, 10.46], "Al43": [6.22, 3.58, 8.28], "O44": [9.73, 6.1, 3.99], "O45": [8.01, 3.18, 8.09], "O46": [0.76, 10.31, 5.93], "O47": [9.71, 9.16, 8.56], "O48": [5.12, 10.07, 6.33], "O49": [7.03, 6.0, 4.34], "O50": [5.39, 2.39, 2.24], "O51": [5.5, 8.72, 2.36], "O52": [8.98, 8.91, 3.73], "O53": [2.1, 6.56, 4.51], "O54": [1.24, 0.91, 9.28], "O55": [1.8, 3.81, 10.6], "O56": [6.08, 3.57, 4.6], "O57": [1.96, 5.85, 1.54], "O58": [8.75, 4.0, 5.64], "O59": [3.99, 3.88, 0.65], "O60": [2.33, 10.07, 0.54], "O61": [8.89, 0.64, 4.27], "O62": [9.52, 5.29, 1.0], "O63": [4.83, 7.33, 7.3], "O64": [8.72, 0.54, 9.47], "O65": [9.81, 9.76, 0.74], "O66": [3.24, 9.4, 4.8], "O67": [7.5, 0.5, 1.72], "O68": [6.82, 5.84, 10.0], "O69": [4.52, 6.76, 4.11], "O70": [0.61, 4.18, 2.72], "O71": [6.48, 0.24, 8.48], "O72": [6.27, 4.9, 6.99], "O73": [6.35, -0.06, 4.04], "O74": [3.4, 4.04, 3.31], "O75": [10.36, 2.04, 7.15], "O76": [5.26, 6.37, 12.15], "O77": [8.5, 10.51, 6.46], "O78": [2.94, 0.8, 7.09], "O79": [3.82, 1.87, 9.85], "O80": [7.62, 7.09, 2.31], "O81": [2.41, 2.12, 2.14], "O82": [4.13, 1.72, 4.85], "O83": [1.13, 10.33, 2.92], "O84": [2.72, 6.01, 7.96], "O85": [10.08, 7.45, 6.29], "O86": [6.79, 4.61, 1.56], "O87": [3.88, 4.59, 5.97], "O88": [6.04, 8.53, 10.32], "O89": [5.19, 0.34, 0.63], "O90": [4.09, 0.24, 2.92], "O91": [7.08, 8.35, 5.21], "O92": [0.41, 2.14, 4.32], "O93": [2.04, 8.68, 7.39], "O94": [2.98, 8.29, 2.2], "O95": [10.09, 1.34, 1.84], "O96": [8.33, 3.04, 3.17], "O97": [6.45, 2.78, 9.97], "O98": [4.09, 10.17, 8.88], "O99": [7.21, 8.49, 7.98], "O100": [10.36, 4.52, 8.72], "O101": [8.67, 7.4, 10.3], "O102": [3.35, 7.56, -0.3], "O103": [0.7, 4.76, 6.04], "O104": [5.34, 2.32, 7.24], "O105": [2.33, 3.29, 8.04], "O106": [1.25, 7.65, 9.76], "O107": [4.68, 4.48, 8.83], "O108": [9.48, 2.62, 10.47], "O109": [10.73, 7.66, 2.03], "Hf110": [3.46, 5.35, 4.43]}}, "gap_in_hse06_ev": 5.53, "gap_in_r2scan_ev": 4.41, "levels": [{"charges": "+1/0", "above_valence_edge_in_hse06_ev": 5.33, "below_conduction_edge_in_hse06_ev": 0.2, "above_valence_edge_in_r2scan_ev": 4.44}, {"charges": "0/−1", "above_valence_edge_in_hse06_ev": 4.74, "below_conduction_edge_in_hse06_ev": 0.79, "above_valence_edge_in_r2scan_ev": 3.84}, {"charges": "+1/−1", "above_valence_edge_in_hse06_ev": 5.03, "below_conduction_edge_in_hse06_ev": 0.49, "above_valence_edge_in_r2scan_ev": 4.14}], "vertical_levels": [{"from_charge": "0", "to_charge": "+1", "above_valence_edge_in_hse06_ev": 3.98, "below_conduction_edge_in_hse06_ev": 1.54}], "u_by_charge_in_hse06_ev": {"0": -0.59}, "states_in_hse06": [{"charge": "+1", "unpaired_electrons": 0, "lowest_of_the_charges_tried_at_fermi_levels": "below 5.03 eV", "formation_energy_in_r2scan_ev": -2.65, "correction_included_in_hse06_ev": 0.52, "bonds_of_the_added_Hf": "O at 1.91, O at 1.97, O at 2.04, O at 2.10, O at 2.16 Å", "unpaired_electrons_tried_in_either_method": [0], "starts": {"HSE06": 1, "r²SCAN": 9}, "largest_force_ev_per_angstrom": 0.032, "relaxed_positions_of_atoms_that_moved_over_0.15_angstrom": {"Al7": [3.18, 8.06, 3.83], "Al13": [0.36, 6.47, 5.06], "Al35": [2.71, 10.18, 2.04], "Al36": [9.39, 3.5, 7.37], "O45": [7.92, 3.03, 8.12], "O53": [1.84, 7.06, 4.33], "O58": [8.9, 4.1, 5.73], "O69": [4.36, 6.79, 4.1], "O85": [9.96, 7.41, 6.45], "O100": [10.36, 4.52, 8.52], "O103": [1.23, 5.03, 5.72], "Hf110": [2.99, 5.32, 4.5]}}, {"charge": "0", "unpaired_electrons": 1, "carriers": "on or beside the defect", "formation_energy_in_r2scan_ev": 1.79, "bonds_of_the_added_Hf": "O at 1.95, O at 2.07, O at 2.13, O at 2.15, O at 2.25 Å", "atoms_with_most_spin": [{"atom": "Hf110", "spin": 0.56}], "other_minima": [{"uncorrected_energy_over_this_in_hse06_ev": 0.15, "unpaired_electrons": 1}], "unpaired_electrons_tried_in_either_method": [1], "starts": {"HSE06": 2, "r²SCAN": 10}, "largest_force_ev_per_angstrom": 0.014, "relaxed_positions_of_atoms_that_moved_over_0.15_angstrom": {"Al7": [3.21, 8.13, 3.86], "Al13": [0.43, 6.44, 5.03], "Al35": [2.71, 10.23, 2.04], "Al36": [9.42, 3.51, 7.36], "O45": [7.94, 3.03, 8.12], "O53": [1.89, 7.23, 4.47], "O58": [8.88, 4.07, 5.72], "O66": [3.32, 9.56, 4.85], "O69": [4.42, 6.92, 4.1], "O70": [0.56, 4.07, 2.57], "O74": [3.36, 3.91, 3.24], "O85": [9.92, 7.41, 6.34], "O87": [3.9, 4.51, 6.09], "O94": [3.01, 8.42, 2.11], "O100": [10.37, 4.51, 8.54], "O103": [1.22, 5.04, 5.79], "Hf110": [2.99, 5.38, 4.45]}}, {"charge": "−1", "unpaired_electrons": 0, "carriers": "on or beside the defect", "lowest_of_the_charges_tried_at_fermi_levels": "above 5.03 eV", "formation_energy_in_r2scan_ev": 5.63, "correction_included_in_hse06_ev": -0.2, "bonds_of_the_added_Hf": "O at 1.92, O at 1.99, O at 2.00, O at 2.14 Å", "shortest_new_or_shortened_unbridged_contacts_between_the_films_cations": ["Al7–Al13 at 2.81 Å"], "unpaired_electrons_tried_in_either_method": [0, 2], "starts": {"HSE06": 1, "r²SCAN": 18}, "largest_force_ev_per_angstrom": 0.033, "relaxed_positions_of_atoms_that_moved_over_0.15_angstrom": {"Al3": [2.29, 3.98, 1.58], "Al4": [3.27, 3.46, 9.44], "Al5": [-0.31, 8.9, 6.36], "Al7": [2.93, 8.03, 3.96], "Al9": [10.1, 8.35, 10.01], "Al10": [7.96, 1.9, 9.5], "Al13": [0.64, 6.79, 5.02], "Al15": [1.61, 4.86, 7.41], "Al19": [8.39, 7.25, 4.16], "Al21": [5.97, 7.13, 3.21], "Al22": [2.81, -0.05, 9.31], "Al26": [2.68, 7.56, 8.88], "Al30": [9.81, 3.8, 4.1], "Al31": [2.25, 9.62, 6.49], "Al32": [5.81, 10.18, 9.84], "Al33": [0.93, 1.53, 2.68], "Al35": [2.69, 10.21, 1.97], "Al36": [9.39, 3.49, 7.35], "Al41": [10.01, 0.93, 5.64], "Al42": [10.42, 4.05, 10.3], "O44": [9.83, 5.81, 3.92], "O45": [7.91, 2.97, 8.06], "O47": [9.7, 8.92, 8.38], "O48": [5.32, 10.16, 6.35], "O53": [1.29, 8.03, 6.18], "O55": [1.79, 3.86, 10.43], "O58": [8.89, 4.07, 5.73], "O60": [2.38, 10.02, 0.33], "O64": [8.87, 0.38, 9.47], "O65": [9.9, 9.68, 0.63], "O66": [3.26, 9.44, 4.99], "O69": [4.32, 6.88, 4.17], "O70": [0.65, 4.0, 2.49], "O71": [6.72, 0.41, 8.59], "O74": [3.36, 3.9, 3.22], "O76": [5.29, 6.41, 12.32], "O77": [8.6, 10.19, 6.41], "O78": [2.95, 0.64, 7.19], "O81": [2.46, 2.02, 1.99], "O83": [1.1, 10.4, 2.78], "O85": [9.39, 7.46, 5.7], "O91": [6.89, 8.4, 5.05], "O93": [2.33, 9.13, 8.21], "O98": [4.43, 10.16, 8.86], "O100": [10.36, 4.54, 8.46], "O102": [3.39, 7.46, -0.19], "O103": [1.31, 5.2, 5.68], "O105": [2.29, 3.29, 7.86], "O106": [1.21, 7.42, 9.9], "O108": [9.47, 2.58, 10.26], "Hf110": [3.05, 5.36, 4.43]}}]}